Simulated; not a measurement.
{"formula": "MnSc2HfS6", "space_group": "R3", "property": "orbital make-up of the electronic states", "method": {"name": "r²SCAN, with Löwdin's projections of the states", "program": "our DFT code", "known_error": "In our tests on 61 crystals, our DFT code and VASP agreed within 0.05 eV on a centre and 1 point on a share nine times in ten, but another choice of orbitals often changes a share by 10 to 60% of itself, and typically moves a centre by 0.1 eV, or by 0.3 for an early metal's d and 0.7 for a metal's p."}, "notes": ["Our DFT code projects the states on free atoms' orbitals, made orthogonal by Löwdin's method, and our own script averages over energy, so counts and shares are approximate.", "A shell's centre is the mean energy of the middle 80% of its filled states, over all its element's atoms, and its marks are the means around their 10% and 90% points. Its count includes its share of the bonds, so a formally empty shell has one too.", "The shares of the highest filled and the lowest empty state are means over any states that are degenerate with them. Those within 0.3 eV can differ, since a flatter band nearby can outweigh that state.", "The rest of the states lies in shells that aren't named, such as most elements' outer s, or in no orbital, as between the atoms. Most metals' empty p shells aren't projected on, so their neighbours' counts and shares take in part of that weight.", "The d shell of Sc is wide enough to take in part of the neighbours' states, so its weight in the filled states can be too high.", "These states are calculated without spin–orbit coupling, which would split Hf 5d.", "The remaining notes are on the crystal's structure and ground state.", "r²SCAN can choose the wrong magnetic order, or give one to a crystal that really has none."], "caution": "The crystal's structure or ground state is in some doubt; see the notes after the results.", "values": {"filled_shells": {"Mn 3d": {"electrons_per_atom": 5.3, "centre_eV": -2.55, "lower_mark_eV": -4.0, "upper_mark_eV": -0.6}, "Sc 3d": {"electrons_per_atom": 1.6, "centre_eV": null, "lower_mark_eV": null, "upper_mark_eV": -1.1}, "Hf 5d": {"electrons_per_atom": 2.6, "centre_eV": null, "lower_mark_eV": null, "upper_mark_eV": -1.4}, "S 3p": {"electrons_per_atom": 4.8, "centre_eV": -2.56, "lower_mark_eV": -4.4, "upper_mark_eV": -0.9}}, "shares_within_0.3_eV_of_the_valence_band_top_percent": {"S 3p": 59, "Mn 3d": 27, "Sc 3d": 6, "Hf 5d": 4, "the rest": 4}, "shares_within_0.3_eV_of_the_conduction_band_bottom_percent": {"Sc 3d": 49, "Hf 5d": 27, "Mn 3d": 8, "S 3p": 8, "the rest": 8}, "shares_of_the_highest_filled_state_percent": {"S 3p": 66, "Mn 3d": 22, "Sc 3d": 5, "Hf 5d": 3, "the rest": 3}, "shares_of_the_lowest_empty_state_percent": {"Sc 3d": 45, "Hf 5d": 29, "Mn 3d": 10, "S 3p": 7, "the rest": 9}}, "structure": {"cell": {"a": 6.414, "c": 17.565}, "sites": [["Mn", "3a", 0, 0, 0], ["Sc", "3a", 0, 0, 0.1947], ["Sc", "3a", 0, 0, 0.6974], ["Hf", "3a", 0, 0, 0.5062], ["S", "9b", -0.0024, 0.3073, 0.6007], ["S", "9b", 0.0095, 0.6916, 0.1005]], "relaxed_in": "r²SCAN", "starting_structure": "a calculated one from the Alexandria database"}, "ground_state": {"method": "r²SCAN", "program": "our DFT code", "energy_above_hull_meV_per_atom": 57, "magnetic_order": "antiferromagnetic"}, "notes_on_the_results": {"notes": ["Part of Sc 3d lies far down, among the s bands, which pull its lower mark down to −9.6 eV, and can pull its centre too, which comes out at −3.11 eV, so neither is given as a value.", "Part of Hf 5d lies far down, among the s bands, which pull its lower mark down to −11.8 eV, and can pull its centre too, which comes out at −3.98 eV, so neither is given as a value.", "Energies are from the valence-band top, and states are counted down to −12 eV, or −17 for Sc 3d, Hf 5d and S 3p. A shell may have gaps between its marks, so its centre is a mean and needn't be a level. Weight in a distant band can pull a mark far out, and the centre too.", "The remaining notes are on the crystal's structure and ground state.", "Without a U, the gap in r²SCAN of a compound with moments on an open d shell can be several times too narrow."]}, "run_times": {"this_property": ["Our DFT code, r²SCAN single point with density of states (20 atoms, 5×5×5 k-mesh, 10×10×10 k-mesh for the density of states, spin-polarised): 2.5 min on 16 vCPUs (AMD EPYC)."]}}